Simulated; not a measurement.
{"formula": "Fr2MoI6", "space_group": "Fm-3m", "property": "Bader charges", "method": {"name": "r²SCAN+U+rVV10 (U = 2.7 eV on Mo), with Bader's analysis of the density", "program": "our DFT code", "known_error": "In our tests on over 100 crystals, our DFT code's and VASP's mean charges of an element differed by 0.01 e in the median, and by about 0.3 e at most, in perchlorates, where our DFT code's match a calculation with all the electrons."}, "notes": ["A Bader charge is not an oxidation state: in a salt it's usually smaller, and in an alloy it also counts how the atoms share the space.", "Our own script averages the atoms' charges, and gives any maximum of the density on a bond between two like atoms of a non-metal or metalloid to those atoms.", "Electrons between the atoms, as in an electride, count as an atom's unless the density has a maximum there.", "The values leave out spin–orbit coupling.", "The remaining notes are on the crystal's structure and ground state.", "Nearly all the compounds of Fr from which the hull is built are copies of like elements' compounds, so a missing competing phase is likelier than usual.", "r²SCAN+U+rVV10 can choose the wrong magnetic order, or give one to a crystal that really has none."], "caution": "The crystal's structure or ground state is in some doubt; see the notes after the results.", "values": {"mean_charges_e": {"Fr": 0.83, "Mo": 1.24, "I": -0.48}, "mean_basin_volumes_Å3": {"Fr": 42.4, "Mo": 16.8, "I": 46.5}}, "structure": {"cell": {"a": 11.504}, "sites": [["Fr", "8c", 0.25, 0.25, 0.25], ["Mo", "4a", 0, 0, 0], ["I", "24e", 0.2458, 0, 0]], "relaxed_in": "r²SCAN+U+rVV10 (U = 2.7 eV on Mo)", "starting_structure": "a guess, made by putting other elements into another crystal's structure, with its cell estimated from like compounds, by learned potentials and a fit to DFT's volumes"}, "ground_state": {"method": "r²SCAN+U+rVV10", "program": "our DFT code", "energy_above_hull_meV_per_atom": 50, "magnetic_order": "antiferromagnetic"}, "notes_on_the_results": {"notes": ["The remaining notes are on the crystal's structure and ground state.", "The crystal comes out as a metal with its U, which suits insulators: a U favours moments, and an order of charges or orbitals that would open a gap can be missed.", "Spin–orbit coupling takes the ground state's density of states at the Fermi level from 1.26 to 0.83 per eV per atom. So large a change may come from a sharp peak, and is then unreliable."]}, "run_times": {"this_property": ["Our DFT code, r²SCAN+U+rVV10 single point with Bader charges (18 atoms, 108 k-points, spin-polarised): 51 s on 16 vCPUs (AMD EPYC)."]}}